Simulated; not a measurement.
{"title": "Selective deposition: HfCl₄ [hafnium tetrachloride] on a layer of the inhibitor Si(nBu)(OH)₃ [butyltrihydroxysilane] on amorphous SiO₂ with 4.1 OH per nm²", "layer": {"each_molecule_binds_by": "Si(nBu)(OH)₃ + H* → SiC₄H₁₁O₂* + H₂O", "molecules_in_the_full_cell": 4, "molecules_per_nm2": 2.8, "note": "The layer is taken as given here, whether or not it would form and last at a process's temperature."}, "notation": "A star marks what is bound to the surface, and an inhibitor's group is written as its formula in square brackets.", "series": [{"series": "Selective deposition: HfCl₄ [hafnium tetrachloride] on a layer of Si(nBu)(OH)₃ [butyltrihydroxysilane] on each surface", "what_changes": "the surface"}, {"series": "Selective deposition: each precursor on a layer of Si(nBu)(OH)₃ [butyltrihydroxysilane] on amorphous SiO₂ with 4.1 OH per nm²", "what_changes": "the precursor"}, {"series": "Selective deposition: HfCl₄ [hafnium tetrachloride] on a layer of each inhibitor on amorphous SiO₂ with 4.1 OH per nm²", "what_changes": "the inhibitor"}], "method": {"slab": "The slab was cut from a glass that the learned potential PET-MAD-S 1.6 quenched from the melt, and that r²SCAN+rVV10 relaxed to zero stress. Its lower part is held, and the cut bonds there are capped with H or OH. That potential chose which silanols to condense, and annealed the top, and r²SCAN+rVV10 then chose among several forms. Learned potentials proposed the layer's packing. For this record DFT relaxed all but the 34 held atoms of the slab's 169 (Si₃₃C₁₆H₅₂O₆₈), in a periodic cell of 12.05 by 12.04 Å at 91° (1.45 nm²) that is 30 Å high. Those atoms and that height are the full layer's.", "dft": "Plane-wave PAW DFT, with a cutoff of 540 eV (around which the plane waves fade out), the Γ point alone, Gaussian smearing of 0.01 eV and a dipole correction. Each gas is one molecule in a box, at the same cutoff. Structures were converged on r²SCAN+rVV10's own forces, to 0.05 eV/Å, or at worst 0.1, unless a doubt says otherwise, by our optimiser, in which a learned potential only chooses the next point. Each energy is then a single point with a search for lower electronic states, magnetic ones included. The values in HSE06-D3(BJ), optB88-vdW, rev-vdW-DF2 and ωB97M-V are such single points on r²SCAN+rVV10's structures, and not those methods' own minima or saddles.", "search": "The structures were proposed by the potential PET-MAD (PET-MAD-S 1.6, learned from r²SCAN without spin), with D3(BJ) added. For binding, the whole precursor was dropped on the layer from up to 32 starts, and the lowest were briefly annealed with the layer. A reaction's own start counts as bound too, unless the potential's way in to it has a hump that would hinder it. A lower start behind such a hump is noted, or listed as a reaction if it binds by over 1.8 eV. Each search's energies count from the lowest, in DFT, of a few forms of the layer alone, among them any lower one that it had itself made. These reactions were searched, unless a note says otherwise: the sort that is fastest on the clean face and up to two others, at the roomiest places that the layer leaves, and the likeliest of a few sorts of attack on the inhibitor. For each, the precursor was lowered into the layer from up to 32 starts, held with its bonds half made, and annealed. The lowest structures were climbed to saddles, or scanned along those bonds. Where the top was low, the precursor was also drawn back out by stages, to look for a higher point on its way in. DFT then converged the best path's top and its products, but didn't follow the path between them. A saddle has a negative curvature in DFT along the reacting bonds, and may have soft unstable motions besides. Where none was reached, the top is a structure that springs held, without the springs' energy, which can lie above or below the true saddle. Where the way in has a top too, the values are for the one whose free energy at 500 K is estimated to be higher, and each rate takes whichever is higher by its own method and temperature. A second learned potential also annealed some of the best structures, and its structure is used where DFT found that clearly lower. A lower pose or path, or another reaction altogether, may exist.", "states": "All of these are r²SCAN+rVV10's, unless a key names another method. An atom's number is its place in the cell, and a bonded neighbour is any atom within about 1.3 times the sum of the covalent radii, which at a saddle can be a mere contact. Energies count from the surface before the step, with any arriving gas far away. A slab's gap and edges are those of the whole thin slab at its k-points, surface states and underside included, so they aren't the material's own. The dipole is the whole cell's, and is positive where its positive end is on top. The room above a site is the mean distance to the inhibitors' nearest heavy atom from points 1.5, 3 and 4.5 Å above it, each counted up to 6 Å. Positions are those of the precursor and the atoms that hold it, with the vacuum along +z.", "rates": "Rates are by transition-state theory, from each named method's energies on r²SCAN+rVV10's structures, with a value for each temperature. The spread is the range of the methods' logarithms. rev-vdW-DF2 and optB88-vdW are close kin, so their agreement shows little. Gases are ideal, with their translation, rigid rotation, symmetry number and spin. Calculated vibrations are r²SCAN+rVV10's harmonic ones, of the whole molecule and of the surface's light atoms that it engages. A small imaginary one counts as real, and any under 50 cm⁻¹ is raised to that. Vibrations from the clean face are r²SCAN+rVV10's harmonic ones for the same sort of state without the inhibitor, so they leave out any entropy that crowding takes. Estimated vibrations come from a rule of ours, which turns a gas's rigid motions into soft vibrations and is fitted to calculated ones, so their prefactors are only typical ones. On 919 calculated states, most of them outside that fit, it misses the free energy's thermal part by 12% on average (about 13-fold in a rate at 280 °C), and by far more with bulky ligands, so it's shifted to match a like calculated state where there is one. Every site is taken to cover 0.2 nm², to match the calculated one, to ignore its neighbours and to trap each molecule that strikes it while it's empty. Desorption follows from that by detailed balance. “At once” marks a constant over kT/h, about 10¹³ s⁻¹, where this theory fails and no spread is given. A reaction's rate is how fast an unreacted site is converted for good, if that were its only reaction. A product can fall back until its by-product leaves, or until a further step uses it up, which is assumed to take a second. Only the time that a site spends unreacted is counted, so a rate can exceed that step's. The rate includes the wait for a molecule, so it can't exceed the collisions, and methods that all reach that limit may still differ on the barrier. Tunnelling, other conformers and a weakly bound molecule's free gliding are left out, so the spread isn't the whole error. These are single steps on an ideal face, and not rates of growth."}, "known_errors": ["This method's transition states missed our check against measurements: r²SCAN+rVV10 put 18 of 19, mostly of small molecules on silicon and metals, lower against the gas than experiments do, and was off by 0.38 eV on average (76% of their mean size, or 3.7 decades in a rate at 250 °C), and rev-vdW-DF2 by 0.30 eV (59%). A second check judged r²SCAN+rVV10's mean errors by pass marks that we fixed beforehand. Its measurements are mostly of small molecules, and its desorptions mostly of weakly bound ones, near 200 K. The 55 free-energy barriers to desorption from metals were 22% off, mostly too high, which passes, but is no better than guessing one value for all (rev-vdW-DF2 was 30% off, mostly too low, and misses). Without Au and Ag r²SCAN+rVV10's error is 32%, which would miss. The 31 on bare oxides and graphite were 18% off, which passes (rev-vdW-DF2 was 29% off, and misses). The 20 prefactors of desorption were 1.5 decades off, mostly too high, which only just passes, but is no better than guessing one value for all. The 16 free-energy barriers to a first reaction on metals were 26% off, mostly too low, which misses (rev-vdW-DF2 was 26% off, mostly too low, and misses). The 14 free-energy barriers to a layer's decomposition on metals were 51% off, mostly too high, which misses, and is no better than guessing one value for all (rev-vdW-DF2 was 50% off, and misses). The worst was four times too high, in a perfect layer that left its fragments no free site, and 3 more layers gave no value. The 10 chances that a precursor reacts at a collision were 4.2 decades off, too high in 8, which misses, and is no better than guessing one value for all (rev-vdW-DF2 was 4.0 decades off, too high in 8, and misses). About half of those references are our estimates from the dose that saturates a face, whereas the calculation is for its best site. The 12 chances that H₂ or CH₄ reacts at a collision with a metal were 1.6 decades off, too high in 12, which passes (rev-vdW-DF2 was 1.0 decades off, too high in 10, and passes). The 43 full layers' densities were 27% off, which misses. On metals the outcome was right for 42 of 43 molecules that react on heating, and 18 of 27 that leave whole, which misses. Another 5 of its slowest cases hadn't ended. No rate was checked for a precursor of Mo, Ru or Hf, on a native oxide, or for any precursor on a layer.", "The layer is one packing in a small periodic cell, on an ideal slab, and a missing molecule repeats in every cell. A real layer has a range of gaps, and boundaries and dirt, and can spread aside to make room. A co-reactant can also change it, as by hydrolysing a silane's remaining ligands. So these numbers don't say whether a real film grows. No barrier in a layer has been checked against a measurement.", "Forty cases on layers were searched again, from another seed and with twice the effort. In r²SCAN+rVV10, 76 bound states moved by 0.06 eV on average (5% of the binding), and three were lower by 0.2 to 0.9 eV. 126 reactions' tops moved by 0.15 eV (13% of their mean distance from the gas's level): 12 were lower by 0.2 to 1.3 eV, and 14 higher by 0.2 to 1.0. So the fastest rate at 250 °C moved over a hundredfold on 17 of 75 faces. Both searches share their potentials and their rules for sites, and can miss the same path.", "Outside the rates, energies are electronic ones, extrapolated to no smearing, with no zero-point, thermal or entropy terms and no spin–orbit coupling. They hold for this slab and coverage, and the slab's size wasn't varied for this case.", "These are calculated steps on ideal slabs, and no forecast of whether or where a film grows, even where the methods agree. A rule that we built on such steps called 22 of 50 published cases of selective deposition rightly (44%), where always saying “no selectivity” gets 25.", "The SiO₂ slab isn't in its lowest form. The values here count from the slab as it was prepared, unless they say otherwise."], "doubts": ["This is one patch of 1.5 nm² of one glass, whose sites differ from each other and from other patches'. It has strained small rings, and hollows about 5 Å deep."], "on_the_full_layer": {"the_layer_alone": {"room_above_the_roomiest_site_Å": 2.5, "gap_eV": {"r²SCAN+rVV10": 5.04, "HSE06-D3(BJ)": 5.98}, "band_edges_from_the_vacuum_eV": {"r²SCAN+rVV10": {"highest_filled": -7.01, "lowest_empty": -1.97}, "HSE06-D3(BJ)": {"highest_filled": -7.7, "lowest_empty": -1.71}}, "dipole_e_Å": -0.55}, "binding": {"value": {"quantity": "adsorption energy of the whole precursor, which is negative where it binds", "eV": {"r²SCAN+rVV10": -1.63, "HSE06-D3(BJ)": -1.61, "optB88-vdW": -1.62, "rev-vdW-DF2": -1.34, "ωB97M-V": -1.83}, "agreement": "The slab's 5 methods with dispersion agree on the sign, and span 0.49 eV, or 30% of r²SCAN+rVV10's value."}, "held_by": "bonding of its Hf to an inhibitor's O", "shortest_distances_Å": {"its Hf to an inhibitor's O": 2.27}, "height_of_its_Hf_above_the_undisturbed_layer's_highest_heavy_atom_Å": -0.8, "bader_charge_of_the_bound_molecule_e": -0.09}, "reactions": [{"sort": "exchange of its Cl with the face's O–H", "equation": "O–H* + HfCl₄ → O–HfCl₃* + HCl", "outcome": "DFT converged a saddle, which in the learned potential leads from the whole precursor to the products. On the way in between the inhibitors, the potential found no hump that lay above both its own top of the reaction and a level 1.1 eV under the gas.", "values": [{"quantity": "energy of the saddle, from the layer and the gas apart", "eV": {"r²SCAN+rVV10": -0.36, "HSE06-D3(BJ)": -0.41, "optB88-vdW": -0.4, "rev-vdW-DF2": -0.1, "ωB97M-V": -0.44}, "agreement": "The slab's 5 methods with dispersion agree on the sign, and span 0.34 eV, or 94% of r²SCAN+rVV10's value."}, {"quantity": "barrier, from the bound precursor to the saddle", "eV": {"r²SCAN+rVV10": 1.28, "HSE06-D3(BJ)": 1.19, "optB88-vdW": 1.22, "rev-vdW-DF2": 1.24, "ωB97M-V": 1.39}, "agreement": "The slab's 5 methods with dispersion span 0.20 eV, or 16% of r²SCAN+rVV10's value."}, {"quantity": "that top less the same reaction's on the clean face, each from its own reactants apart, in its own cell and at its own best site, which needn't be the same one", "eV": {"r²SCAN+rVV10": 0.37, "HSE06-D3(BJ)": 0.32, "optB88-vdW": 0.3, "rev-vdW-DF2": 0.37, "ωB97M-V": 0.27}, "agreement": "The slab's 5 methods with dispersion agree on the sign, and span 0.10 eV, or 27% of r²SCAN+rVV10's value."}, {"quantity": "reaction energy with all the products on the surface, from the layer and the gas apart", "eV": {"r²SCAN+rVV10": -0.48, "HSE06-D3(BJ)": -0.55, "optB88-vdW": -0.54, "rev-vdW-DF2": -0.22, "ωB97M-V": -0.66}, "agreement": "The slab's 5 methods with dispersion agree on the sign, and span 0.44 eV, or 92% of r²SCAN+rVV10's value."}, {"quantity": "reaction energy with its last product in the gas, from the layer and the gas apart", "eV": {"r²SCAN+rVV10": -0.24, "HSE06-D3(BJ)": -0.34, "optB88-vdW": -0.27, "rev-vdW-DF2": -0.06, "ωB97M-V": -0.39}, "agreement": "The slab's 5 methods with dispersion agree on the sign, and span 0.33 eV, or 138% of r²SCAN+rVV10's value."}], "states": [{"state": "the reaction's top", "energy_eV": -0.36, "lengths_Å": {"H91–Cl172": 1.39, "Hf170–O90": 2.11, "O90–H91": 1.47, "Hf170–Cl172": 2.79}, "height_of_its_Hf_above_the_undisturbed_layer's_highest_heavy_atom_Å": -3.6, "bonded_neighbours_Å": {"O90": "Si69 1.62, Hf170 2.11", "H91": "Cl172 1.39", "Hf170": "O90 2.11, O132 2.23, Cl171 2.34, Cl173 2.36, Cl174 2.37, Cl172 2.79", "Cl172": "H91 1.39, Hf170 2.79"}, "bader_charges_e": {"O90": -1.5, "H91": 0.47, "Hf170": 2.55, "Cl172": -0.48}, "gap_eV": {"r²SCAN+rVV10": 4.66, "HSE06-D3(BJ)": 5.74}, "dipole_e_Å": -0.83}, {"state": "the products on the surface", "energy_eV": -0.48, "lengths_Å": {"H91–Cl172": 1.3, "Hf170–O90": 2.0, "O90–H91": 2.84, "Hf170–Cl172": 2.91}, "height_of_its_Hf_above_the_undisturbed_layer's_highest_heavy_atom_Å": -3.7, "bonded_neighbours_Å": {"O90": "Si69 1.60, Hf170 2.00", "H91": "Cl172 1.30", "Hf170": "O90 2.00, O132 2.24, Cl171 2.34, Cl174 2.38, Cl173 2.39, Cl172 2.91", "Cl172": "H91 1.30, Hf170 2.91"}, "bader_charges_e": {"O90": -1.51, "H91": 0.36, "Hf170": 2.56, "Cl172": -0.34}, "gap_eV": {"r²SCAN+rVV10": 4.77, "HSE06-D3(BJ)": 5.85}, "dipole_e_Å": -0.89}, {"state": "the surface without what leaves", "energy_eV": -0.24, "lengths_Å": {"Hf170–O90": 1.97}, "height_of_its_Hf_above_the_undisturbed_layer's_highest_heavy_atom_Å": -3.8, "bonded_neighbours_Å": {"O90": "Si69 1.61, Hf170 1.97", "Hf170": "O90 1.97, O132 2.25, Cl173 2.34, Cl171 2.34, Cl174 2.38"}, "bader_charges_e": {"O90": -1.49, "Hf170": 2.54}, "gap_eV": {"r²SCAN+rVV10": 4.83, "HSE06-D3(BJ)": 5.9}, "dipole_e_Å": -0.78}]}, {"sort": "an attack at the inhibitor's own O–H", "equation": "[C₄H₁₀O₂Si]H* + HfCl₄ → [C₄H₁₀O₂Si]HfCl₃* + HCl", "outcome": "DFT converged a saddle, which in the learned potential leads from the whole precursor to the products. On the way in between the inhibitors, the potential found no hump that lay above both its own top of the reaction and a level 1.1 eV under the gas.", "values": [{"quantity": "energy of the saddle, from the layer and the gas apart", "eV": {"r²SCAN+rVV10": -0.81, "HSE06-D3(BJ)": -0.83, "optB88-vdW": -0.93, "rev-vdW-DF2": -0.63, "ωB97M-V": -0.89}, "agreement": "The slab's 5 methods with dispersion agree on the sign, and span 0.30 eV, or 37% of r²SCAN+rVV10's value."}, {"quantity": "barrier, from the bound precursor to the saddle", "eV": {"r²SCAN+rVV10": 0.82, "HSE06-D3(BJ)": 0.78, "optB88-vdW": 0.69, "rev-vdW-DF2": 0.72, "ωB97M-V": 0.94}, "agreement": "The slab's 5 methods with dispersion span 0.25 eV, or 30% of r²SCAN+rVV10's value."}, {"quantity": "reaction energy with all the products on the surface, from the layer and the gas apart", "eV": {"r²SCAN+rVV10": -0.96, "HSE06-D3(BJ)": -1.02, "optB88-vdW": -1.12, "rev-vdW-DF2": -0.79, "ωB97M-V": -1.11}, "agreement": "The slab's 5 methods with dispersion agree on the sign, and span 0.33 eV, or 34% of r²SCAN+rVV10's value."}, {"quantity": "reaction energy with its last product in the gas, from the layer and the gas apart", "eV": {"r²SCAN+rVV10": -0.58, "HSE06-D3(BJ)": -0.65, "optB88-vdW": -0.68, "rev-vdW-DF2": -0.44, "ωB97M-V": -0.75}, "agreement": "The slab's 5 methods with dispersion agree on the sign, and span 0.31 eV, or 53% of r²SCAN+rVV10's value."}], "states": [{"state": "the reaction's top", "energy_eV": -0.81, "lengths_Å": {"H149–Cl171": 1.4, "Hf170–O148": 2.04, "O148–H149": 1.42, "Hf170–Cl171": 2.86}, "height_of_its_Hf_above_the_undisturbed_layer's_highest_heavy_atom_Å": -1.5, "bonded_neighbours_Å": {"O148": "Si134 1.63, Hf170 2.04", "H149": "Cl171 1.40", "Hf170": "O148 2.04, O130 2.30, Cl173 2.34, Cl172 2.36, Cl174 2.37, Cl171 2.86", "Cl171": "H149 1.40, Hf170 2.86"}, "bader_charges_e": {"O148": -1.48, "H149": 0.48, "Hf170": 2.56, "Cl171": -0.52}, "gap_eV": {"r²SCAN+rVV10": 5.0, "HSE06-D3(BJ)": 6.0}, "dipole_e_Å": -1.08}, {"state": "the products on the surface", "energy_eV": -0.96, "lengths_Å": {"H149–Cl171": 1.3, "Hf170–O148": 1.96, "O148–H149": 1.83, "Hf170–Cl171": 4.56}, "height_of_its_Hf_above_the_undisturbed_layer's_highest_heavy_atom_Å": -1.9, "bonded_neighbours_Å": {"O148": "Si134 1.64, Hf170 1.96", "H149": "Cl171 1.30", "Hf170": "O148 1.96, O130 2.26, Cl173 2.35, Cl174 2.36, Cl172 2.36", "Cl171": "H149 1.30"}, "bader_charges_e": {"O148": -1.47, "H149": 0.37, "Hf170": 2.54, "Cl171": -0.39}, "gap_eV": {"r²SCAN+rVV10": 5.09, "HSE06-D3(BJ)": 5.98}, "dipole_e_Å": -1.08}, {"state": "the surface without what leaves", "energy_eV": -0.58, "lengths_Å": {"Hf170–O148": 1.93}, "height_of_its_Hf_above_the_undisturbed_layer's_highest_heavy_atom_Å": -1.9, "bonded_neighbours_Å": {"O148": "Si134 1.63, Hf170 1.93", "Hf170": "O148 1.93, O130 2.27, Cl173 2.36, Cl172 2.37, Cl174 2.37"}, "bader_charges_e": {"O148": -1.46, "Hf170": 2.55}, "gap_eV": {"r²SCAN+rVV10": 5.06, "HSE06-D3(BJ)": 5.92}, "dipole_e_Å": -1.02}], "positions_Å": {"the reaction's top": "O130 5.03 5.05 16.98; Si134 8.14 2.81 17.65; O148 7.27 3.96 18.42; H149 7.62 5.13 19.14; Hf170 5.35 4.14 19.06; Cl171 7.15 6.20 19.92; Cl172 4.27 2.28 18.10; Cl173 5.72 3.10 21.12; Cl174 3.65 5.65 19.75"}}], "rates": {"celsius": [150, 250, 350], "gas_pressure_Pa": 10, "log10_collisions_with_a_site_per_second": [4.2, 4.1, 4.1], "the_whole_molecule": {"vibrations": "estimated", "entropy_of_adsorption_J_per_mol_K_at_250_C_and_1_bar": -183, "desorption": {"log10_prefactor_per_second_at_250_C": 17.4, "arrhenius_activation_energy_eV_at_250_C": {"r²SCAN+rVV10": 1.64, "rev-vdW-DF2": 1.35, "optB88-vdW": 1.63, "HSE06-D3(BJ)": 1.61, "ωB97M-V": 1.84}, "log10_rate_constant_per_second": {"r²SCAN+rVV10": [-2.1, 1.6, 4.2], "rev-vdW-DF2": [1.3, 4.4, 6.5], "optB88-vdW": [-1.9, 1.8, 4.3], "HSE06-D3(BJ)": [-1.8, 1.9, 4.4], "ωB97M-V": [-4.5, -0.3, 2.5], "spread": [5.8, 4.7, 4.0]}}, "log10_share_of_sites_taken_if_it_did_not_react": {"r²SCAN+rVV10": [0.0, 0.0, -0.3], "rev-vdW-DF2": [0.0, -0.5, -2.4], "optB88-vdW": [0.0, 0.0, -0.4], "HSE06-D3(BJ)": [0.0, 0.0, -0.5], "ωB97M-V": [0.0, 0.0, 0.0], "spread": [0.0, 0.5, 2.4]}}, "reactions": [{"equation": "O–H* + HfCl₄ → O–HfCl₃* + HCl", "vibrations": "from the clean face and estimated", "over_its_transition_state_from_the_bound_molecule": {"log10_prefactor_per_second_at_250_C": 12.6, "log10_rate_constant_per_second": {"r²SCAN+rVV10": [-2.5, 0.3, 2.3], "rev-vdW-DF2": [-2.2, 0.6, 2.6], "optB88-vdW": [-1.9, 0.8, 2.7], "HSE06-D3(BJ)": [-1.5, 1.1, 3.0], "ωB97M-V": [-3.9, -0.7, 1.4], "spread": [2.4, 1.8, 1.6]}}, "log10_rate_per_site_per_second_if_it_were_the_only_reaction": {"r²SCAN+rVV10": [-2.5, 0.3, 2.0], "rev-vdW-DF2": [-2.2, 0.2, 0.1], "optB88-vdW": [-1.9, 0.8, 2.3], "HSE06-D3(BJ)": [-1.6, 1.1, 2.5], "ωB97M-V": [-3.9, -0.7, 1.4], "spread": [2.3, 1.8, 2.4]}}, {"equation": "[C₄H₁₀O₂Si]H* + HfCl₄ → [C₄H₁₀O₂Si]HfCl₃* + HCl, where the inhibitor's group is in square brackets", "vibrations": "calculated and estimated", "over_its_transition_state_from_the_bound_molecule": {"log10_prefactor_per_second_at_250_C": 13.1, "arrhenius_activation_energy_eV_at_250_C": {"r²SCAN+rVV10": 0.81, "rev-vdW-DF2": 0.71, "optB88-vdW": 0.68, "HSE06-D3(BJ)": 0.77, "ωB97M-V": 0.93}, "log10_rate_constant_per_second": {"r²SCAN+rVV10": [3.4, 5.3, 6.5], "rev-vdW-DF2": [4.7, 6.3, 7.4], "optB88-vdW": [5.0, 6.5, 7.6], "HSE06-D3(BJ)": [4.0, 5.7, 6.9], "ωB97M-V": [2.0, 4.1, 5.6], "spread": [3.0, 2.4, 2.0]}}, "log10_reverse_rate_constant_per_second": {"r²SCAN+rVV10": [11.9, 12.1, 12.3], "rev-vdW-DF2": [11.8, 12.0, 12.2], "optB88-vdW": [11.4, 11.7, 11.9], "HSE06-D3(BJ)": [11.5, 11.8, 12.0], "ωB97M-V": [11.1, 11.5, 11.7], "spread": [0.8, 0.6, 0.6]}, "desorption_of_its_by_product": {"log10_prefactor_per_second_at_250_C": 15.6, "arrhenius_activation_energy_eV_at_250_C": {"r²SCAN+rVV10": 0.3, "rev-vdW-DF2": 0.27, "optB88-vdW": 0.36, "HSE06-D3(BJ)": 0.29, "ωB97M-V": 0.28}, "log10_rate_constant_per_second": {"r²SCAN+rVV10": [12.0, 12.7, "at once"], "rev-vdW-DF2": [12.4, 13.0, "at once"], "optB88-vdW": [11.3, 12.1, 12.7], "HSE06-D3(BJ)": [12.1, 12.8, "at once"], "ωB97M-V": [12.2, 12.9, "at once"], "spread": [1.1, 0.9, null]}}, "log10_chance_that_a_colliding_molecule_reacts_before_it_leaves": {"r²SCAN+rVV10": [0.0, 0.0, 0.0], "rev-vdW-DF2": [0.0, 0.0, -0.1], "optB88-vdW": [0.0, 0.0, 0.0], "HSE06-D3(BJ)": [0.0, 0.0, 0.0], "ωB97M-V": [0.0, 0.0, 0.0], "spread": [0.0, 0.0, 0.1]}, "log10_rate_per_site_per_second_if_it_were_the_only_reaction": {"r²SCAN+rVV10": [3.1, 4.1, 4.1], "rev-vdW-DF2": [4.0, 4.1, 4.0], "optB88-vdW": [4.0, 4.1, 4.1], "HSE06-D3(BJ)": [3.7, 4.1, 4.1], "ωB97M-V": [2.0, 3.8, 4.1], "spread": [2.0, 0.3, 0.1]}}]}}, "on_the_layer_with_one_molecule_missing": {"the_layer_alone": {"room_above_the_roomiest_site_Å": 3.3, "gap_eV": {"r²SCAN+rVV10": 5.17, "HSE06-D3(BJ)": 6.15}, "band_edges_from_the_vacuum_eV": {"r²SCAN+rVV10": {"highest_filled": -7.35, "lowest_empty": -2.17}, "HSE06-D3(BJ)": {"highest_filled": -8.08, "lowest_empty": -1.93}}, "dipole_e_Å": -0.7}, "binding": {"value": {"quantity": "adsorption energy of the whole precursor, which is negative where it binds", "eV": {"r²SCAN+rVV10": -1.66, "HSE06-D3(BJ)": -1.75, "optB88-vdW": -1.7, "rev-vdW-DF2": -1.39, "ωB97M-V": -1.77}, "agreement": "The slab's 5 methods with dispersion agree on the sign, and span 0.38 eV, or 23% of r²SCAN+rVV10's value."}, "held_by": "bonding of its Hf to an inhibitor's O, bonding of its Hf to the face's O and hydrogen bonding of its Cl to an inhibitor's H", "shortest_distances_Å": {"its Cl to an inhibitor's H": 2.14, "its Hf to the face's O": 2.3, "its Hf to an inhibitor's O": 2.27}, "height_of_its_Hf_above_the_undisturbed_layer's_highest_heavy_atom_Å": -2.4, "bader_charge_of_the_bound_molecule_e": -0.05}, "reactions": [{"sort": "exchange of its Cl with the face's O–H", "equation": "O–H* + HfCl₄ → O–HfCl₃* + HCl", "outcome": "DFT converged a saddle, which in the learned potential leads from the whole precursor to the products. The top of the way in is no saddle, but a structure with the whole precursor held where its way in between the inhibitors was hardest in the learned potential.", "values": [{"quantity": "energy of the saddle, from the layer and the gas apart", "eV": {"r²SCAN+rVV10": -1.08, "HSE06-D3(BJ)": -1.11, "optB88-vdW": -1.1, "rev-vdW-DF2": -0.83, "ωB97M-V": -1.08}, "agreement": "The slab's 5 methods with dispersion agree on the sign, and span 0.28 eV, or 26% of r²SCAN+rVV10's value."}, {"quantity": "barrier, from the bound precursor to the saddle", "eV": {"r²SCAN+rVV10": 0.59, "HSE06-D3(BJ)": 0.64, "optB88-vdW": 0.6, "rev-vdW-DF2": 0.56, "ωB97M-V": 0.68}, "agreement": "The slab's 5 methods with dispersion span 0.12 eV, or 20% of r²SCAN+rVV10's value."}, {"quantity": "that top less the same reaction's on the clean face, each from its own reactants apart, in its own cell and at its own best site, which needn't be the same one", "eV": {"r²SCAN+rVV10": -0.35, "HSE06-D3(BJ)": -0.37, "optB88-vdW": -0.41, "rev-vdW-DF2": -0.37, "ωB97M-V": -0.37}, "agreement": "The slab's 5 methods with dispersion agree on the sign, and span 0.06 eV, or 17% of r²SCAN+rVV10's value."}, {"quantity": "reaction energy with all the products on the surface, from the layer and the gas apart", "eV": {"r²SCAN+rVV10": -1.46, "HSE06-D3(BJ)": -1.59, "optB88-vdW": -1.54, "rev-vdW-DF2": -1.27, "ωB97M-V": -1.53}, "agreement": "The slab's 5 methods with dispersion agree on the sign, and span 0.32 eV, or 22% of r²SCAN+rVV10's value."}, {"quantity": "reaction energy with its last product in the gas, from the layer and the gas apart", "eV": {"r²SCAN+rVV10": -1.08, "HSE06-D3(BJ)": -1.18, "optB88-vdW": -1.12, "rev-vdW-DF2": -0.89, "ωB97M-V": -1.19}, "agreement": "The slab's 5 methods with dispersion agree on the sign, and span 0.30 eV, or 28% of r²SCAN+rVV10's value."}], "states": [{"state": "the top of the way in", "energy_eV": -1.11, "height_of_its_Hf_above_the_undisturbed_layer's_highest_heavy_atom_Å": -0.8}, {"state": "the reaction's top", "energy_eV": -1.08, "lengths_Å": {"H98–Cl154": 1.41, "Hf153–O97": 2.11, "O97–H98": 1.47, "Hf153–Cl154": 2.68}, "height_of_its_Hf_above_the_undisturbed_layer's_highest_heavy_atom_Å": -3.2, "bonded_neighbours_Å": {"O97": "Si79 1.62, Hf153 2.11", "H98": "Cl154 1.41", "Hf153": "O97 2.11, O113 2.20, Cl157 2.35, Cl156 2.36, Cl155 2.39, Cl154 2.68", "Cl154": "H98 1.41, Hf153 2.68"}, "bader_charges_e": {"O97": -1.5, "H98": 0.46, "Hf153": 2.57, "Cl154": -0.48}, "gap_eV": {"r²SCAN+rVV10": 4.42, "HSE06-D3(BJ)": 5.5}, "dipole_e_Å": -0.73}, {"state": "the products on the surface", "energy_eV": -1.46, "lengths_Å": {"H98–Cl154": 1.31, "Hf153–O97": 1.95, "O97–H98": 5.03, "Hf153–Cl154": 5.52}, "height_of_its_Hf_above_the_undisturbed_layer's_highest_heavy_atom_Å": -3.2, "bonded_neighbours_Å": {"O97": "Si79 1.61, Hf153 1.95", "H98": "Cl154 1.31", "Hf153": "O97 1.95, O113 2.17, Cl157 2.31, Cl156 2.37, Cl155 2.44", "Cl154": "H98 1.31"}, "bader_charges_e": {"O97": -1.49, "H98": 0.4, "Hf153": 2.56, "Cl154": -0.43}, "gap_eV": {"r²SCAN+rVV10": 4.74, "HSE06-D3(BJ)": 5.81}, "dipole_e_Å": -0.97}, {"state": "the surface without what leaves", "energy_eV": -1.08, "lengths_Å": {"Hf153–O97": 1.95}, "height_of_its_Hf_above_the_undisturbed_layer's_highest_heavy_atom_Å": -3.2, "bonded_neighbours_Å": {"O97": "Si79 1.61, Hf153 1.95", "Hf153": "O97 1.95, O113 2.16, Cl157 2.31, Cl156 2.37, Cl155 2.44"}, "bader_charges_e": {"O97": -1.49, "Hf153": 2.56}, "gap_eV": {"r²SCAN+rVV10": 4.75, "HSE06-D3(BJ)": 5.83}, "dipole_e_Å": -0.77}], "positions_Å": {"the reaction's top": "Si79 11.31 6.56 14.99; O97 11.69 5.46 16.12; H98 11.05 5.58 17.43; O113 12.21 2.81 16.90; Hf153 13.27 4.69 17.27; Cl154 11.20 5.38 18.82; Cl155 14.83 4.02 15.59; Cl156 14.27 6.81 17.50; Cl157 14.24 3.67 19.16"}}, {"sort": "an attack at the inhibitor's own O–H", "equation": "[C₄H₁₀O₂Si]H* + HfCl₄ → [C₄H₁₀O₂Si]HfCl₃* + HCl", "outcome": "DFT converged a saddle, which in the learned potential leads from the whole precursor to the products. On the way in between the inhibitors, the potential found no hump that lay above both its own top of the reaction and a level 1.1 eV under the gas.", "values": [{"quantity": "energy of the saddle, from the layer and the gas apart", "eV": {"r²SCAN+rVV10": -0.93, "HSE06-D3(BJ)": -0.93, "optB88-vdW": -1.05, "rev-vdW-DF2": -0.75, "ωB97M-V": -0.97}, "agreement": "The slab's 5 methods with dispersion agree on the sign, and span 0.30 eV, or 32% of r²SCAN+rVV10's value."}, {"quantity": "barrier, from the bound precursor to the saddle", "eV": {"r²SCAN+rVV10": 0.73, "HSE06-D3(BJ)": 0.82, "optB88-vdW": 0.65, "rev-vdW-DF2": 0.64, "ωB97M-V": 0.79}, "agreement": "The slab's 5 methods with dispersion span 0.18 eV, or 25% of r²SCAN+rVV10's value."}, {"quantity": "reaction energy with all the products on the surface, from the layer and the gas apart", "eV": {"r²SCAN+rVV10": -1.02, "HSE06-D3(BJ)": -1.03, "optB88-vdW": -1.15, "rev-vdW-DF2": -0.83, "ωB97M-V": -1.17}, "agreement": "The slab's 5 methods with dispersion agree on the sign, and span 0.34 eV, or 33% of r²SCAN+rVV10's value."}, {"quantity": "reaction energy with its last product in the gas, from the layer and the gas apart", "eV": {"r²SCAN+rVV10": -0.66, "HSE06-D3(BJ)": -0.73, "optB88-vdW": -0.81, "rev-vdW-DF2": -0.55, "ωB97M-V": -0.81}, "agreement": "The slab's 5 methods with dispersion agree on the sign, and span 0.26 eV, or 39% of r²SCAN+rVV10's value."}], "states": [{"state": "the reaction's top", "energy_eV": -0.93, "lengths_Å": {"H150–Cl154": 1.39, "Hf153–O149": 2.07, "O149–H150": 1.48, "Hf153–Cl154": 2.76}, "height_of_its_Hf_above_the_undisturbed_layer's_highest_heavy_atom_Å": -1.3, "bonded_neighbours_Å": {"O149": "Si135 1.63, Hf153 2.07", "H150": "Cl154 1.39", "Hf153": "O149 2.07, O131 2.27, Cl156 2.33, Cl155 2.36, Cl157 2.36, Cl154 2.76", "Cl154": "H150 1.39, Hf153 2.76"}, "bader_charges_e": {"O149": -1.5, "H150": 0.46, "Hf153": 2.55, "Cl154": -0.48}, "gap_eV": {"r²SCAN+rVV10": 5.17, "HSE06-D3(BJ)": 6.24}, "dipole_e_Å": -1.05}, {"state": "the products on the surface", "energy_eV": -1.02, "lengths_Å": {"H150–Cl154": 1.29, "Hf153–O149": 1.97, "O149–H150": 3.56, "Hf153–Cl154": 2.9}, "height_of_its_Hf_above_the_undisturbed_layer's_highest_heavy_atom_Å": -1.4, "bonded_neighbours_Å": {"O149": "Si135 1.62, Hf153 1.97", "H150": "Cl154 1.29", "Hf153": "O149 1.97, O131 2.24, Cl156 2.36, Cl157 2.36, Cl155 2.39, Cl154 2.90", "Cl154": "H150 1.29, Hf153 2.90"}, "bader_charges_e": {"O149": -1.5, "H150": 0.35, "Hf153": 2.56, "Cl154": -0.31}, "gap_eV": {"r²SCAN+rVV10": 5.13, "HSE06-D3(BJ)": 6.16}, "dipole_e_Å": -0.78}, {"state": "the surface without what leaves", "energy_eV": -0.66, "lengths_Å": {"Hf153–O149": 1.97}, "height_of_its_Hf_above_the_undisturbed_layer's_highest_heavy_atom_Å": -1.4, "bonded_neighbours_Å": {"O149": "Si135 1.61, Hf153 1.97", "Hf153": "O149 1.97, O131 2.21, Cl156 2.31, Cl157 2.37, Cl155 2.38"}, "bader_charges_e": {"O149": -1.5, "Hf153": 2.54}, "gap_eV": {"r²SCAN+rVV10": 5.32, "HSE06-D3(BJ)": 6.24}, "dipole_e_Å": -0.94}]}], "rates": {"celsius": [150, 250, 350], "gas_pressure_Pa": 10, "log10_collisions_with_a_site_per_second": [4.2, 4.1, 4.1], "the_whole_molecule": {"vibrations": "estimated", "entropy_of_adsorption_J_per_mol_K_at_250_C_and_1_bar": -202, "desorption": {"log10_prefactor_per_second_at_250_C": 18.4, "arrhenius_activation_energy_eV_at_250_C": {"r²SCAN+rVV10": 1.7, "rev-vdW-DF2": 1.43, "optB88-vdW": 1.74, "HSE06-D3(BJ)": 1.79, "ωB97M-V": 1.81}, "log10_rate_constant_per_second": {"r²SCAN+rVV10": [-1.9, 2.0, 4.7], "rev-vdW-DF2": [1.4, 4.6, 6.8], "optB88-vdW": [-2.3, 1.7, 4.4], "HSE06-D3(BJ)": [-2.8, 1.2, 4.0], "ωB97M-V": [-3.1, 1.1, 3.8], "spread": [4.5, 3.5, 3.0]}}, "log10_share_of_sites_taken_if_it_did_not_react": {"r²SCAN+rVV10": [0.0, 0.0, -0.7], "rev-vdW-DF2": [0.0, -0.6, -2.8], "optB88-vdW": [0.0, 0.0, -0.5], "HSE06-D3(BJ)": [0.0, 0.0, -0.3], "ωB97M-V": [0.0, 0.0, -0.2], "spread": [0.0, 0.6, 2.6]}}, "reactions": [{"equation": "O–H* + HfCl₄ → O–HfCl₃* + HCl", "vibrations": "calculated and from the clean face and estimated", "over_its_transition_state_from_the_bound_molecule": {"log10_prefactor_per_second_at_250_C": 13.1, "arrhenius_activation_energy_eV_at_250_C": {"r²SCAN+rVV10": 0.58, "rev-vdW-DF2": 0.55, "optB88-vdW": 0.59, "HSE06-D3(BJ)": 0.63, "ωB97M-V": 0.68}, "log10_rate_constant_per_second": {"r²SCAN+rVV10": [6.3, 7.6, 8.5], "rev-vdW-DF2": [6.5, 7.8, 8.7], "optB88-vdW": [6.1, 7.4, 8.4], "HSE06-D3(BJ)": [5.6, 7.0, 8.0], "ωB97M-V": [5.1, 6.6, 7.7], "spread": [1.4, 1.2, 1.0]}}, "log10_reverse_rate_constant_per_second": {"r²SCAN+rVV10": [8.5, 9.2, 9.7], "rev-vdW-DF2": [7.9, 8.7, 9.2], "optB88-vdW": [7.8, 8.6, 9.2], "HSE06-D3(BJ)": [7.3, 8.2, 8.8], "ωB97M-V": [7.7, 8.5, 9.1], "spread": [1.2, 1.0, 0.9]}, "desorption_of_its_by_product": {"log10_prefactor_per_second_at_250_C": 15.6, "arrhenius_activation_energy_eV_at_250_C": {"r²SCAN+rVV10": 0.31, "rev-vdW-DF2": 0.3, "optB88-vdW": 0.34, "HSE06-D3(BJ)": 0.34}, "log10_rate_constant_per_second": {"r²SCAN+rVV10": [12.0, 12.7, "at once"], "rev-vdW-DF2": [12.1, 12.7, "at once"], "optB88-vdW": [11.5, 12.3, 12.8], "HSE06-D3(BJ)": [11.6, 12.4, 12.9], "ωB97M-V": [12.5, "at once", "at once"], "spread": [1.0, null, null]}}, "log10_chance_that_a_colliding_molecule_reacts_before_it_leaves": {"r²SCAN+rVV10": [0.0, 0.0, 0.0], "rev-vdW-DF2": [0.0, 0.0, 0.0], "optB88-vdW": [0.0, 0.0, 0.0], "HSE06-D3(BJ)": [0.0, 0.0, 0.0], "ωB97M-V": [0.0, 0.0, 0.0], "spread": [0.0, 0.0, 0.0]}, "log10_rate_per_site_per_second_if_it_were_the_only_reaction": {"r²SCAN+rVV10": [4.2, 4.1, 4.1], "rev-vdW-DF2": [4.2, 4.1, 4.1], "optB88-vdW": [4.2, 4.1, 4.1], "HSE06-D3(BJ)": [4.1, 4.1, 4.1], "ωB97M-V": [4.1, 4.1, 4.1], "spread": [0.1, 0.0, 0.0]}}, {"equation": "[C₄H₁₀O₂Si]H* + HfCl₄ → [C₄H₁₀O₂Si]HfCl₃* + HCl, where the inhibitor's group is in square brackets", "vibrations": "calculated and estimated", "over_its_transition_state_from_the_bound_molecule": {"log10_prefactor_per_second_at_250_C": 13.6, "log10_rate_constant_per_second": {"r²SCAN+rVV10": [4.5, 6.2, 7.4], "rev-vdW-DF2": [5.6, 7.1, 8.2], "optB88-vdW": [5.5, 7.0, 8.1], "HSE06-D3(BJ)": [3.5, 5.4, 6.7], "ωB97M-V": [3.8, 5.7, 7.0], "spread": [2.1, 1.7, 1.5]}}, "log10_rate_per_site_per_second_if_it_were_the_only_reaction": {"r²SCAN+rVV10": [3.9, 4.1, 4.1], "rev-vdW-DF2": [4.1, 4.1, 4.1], "optB88-vdW": [4.1, 4.1, 4.1], "HSE06-D3(BJ)": [3.4, 4.1, 4.1], "ωB97M-V": [3.6, 4.1, 4.1], "spread": [0.7, 0.0, 0.0]}}]}}, "run_times": ["annealing of the layer with the learned potential PET-MAD and D3(BJ), 2 runs (152 to 169 atoms): 1,009 to 1,497 s each on 16 vCPUs (AMD EPYC).", "search for the precursor's poses on the layer with the learned potential PET-MAD and D3(BJ), 2 runs (157 to 174 atoms): 820 to 1,000 s each on 16 vCPUs (AMD EPYC, Intel Xeon).", "search for the precursor's reaction in the layer with the learned potential PET-MAD and D3(BJ), 4 runs (157 to 174 atoms): 2,324 to 4,100 s each on 16 vCPUs (AMD EPYC, Intel Xeon).", "r²SCAN+rVV10 relaxation of a molecule in the DFT code, with the learned potential PET-MAD choosing the steps, 2 runs (2 to 5 atoms): 15 to 19 s each on 8 vCPUs (AMD EPYC).", "r²SCAN+rVV10 single point of a molecule in the DFT code, with a search for lower electronic states, 2 runs (2 to 5 atoms): 16 to 35 s each on 8 vCPUs (AMD EPYC).", "r²SCAN+rVV10 relaxation, with the learned potential PET-MAD choosing the steps, 21 runs (152 to 174 atoms): 23 to 207 s each on 16 vCPUs (AMD EPYC, Intel Xeon).", "anneals by molecular dynamics, and relaxations with a learned potential, and not DFT, 6 runs (157 to 174 atoms): 160 to 204 s each on one shared H100.", "r²SCAN+rVV10 single point, with a search for lower electronic states, 17 runs (152 to 174 atoms): 56 to 311 s each on 16 vCPUs (AMD EPYC, Intel Xeon).", "r²SCAN+rVV10 search for a saddle in the DFT code, with the learned potential PET-MAD choosing the steps, 7 runs (157 to 174 atoms): 83 to 315 s each on 16 vCPUs (AMD EPYC, Intel Xeon).", "rev-vdW-DF2 single point, with a search for lower electronic states, 2 runs (152 to 169 atoms): 37 to 120 s each on 16 vCPUs (AMD EPYC, Intel Xeon).", "optB88-vdW single point, with a search for lower electronic states, 2 runs (152 to 169 atoms): 50 to 120 s each on 16 vCPUs (AMD EPYC, Intel Xeon).", "HSE06-D3(BJ) single point, with a search for lower electronic states, 2 runs (152 to 169 atoms): 236 to 278 s each on 16 vCPUs (AMD EPYC).", "ωB97M-V single point, with a search for lower electronic states, 2 runs (152 to 169 atoms): 508 to 531 s each on 16 vCPUs (AMD EPYC).", "rev-vdW-DF2 single point of a molecule in the DFT code, with a search for lower electronic states, 2 runs (2 to 5 atoms): 15 to 25 s each on 8 vCPUs (AMD EPYC).", "optB88-vdW single point of a molecule in the DFT code, with a search for lower electronic states, 2 runs (2 to 5 atoms): 11 to 25 s each on 8 vCPUs (AMD EPYC).", "HSE06-D3(BJ) single point of a molecule in the DFT code, with a search for lower electronic states, 2 runs (2 to 5 atoms): 14 to 31 s each on 8 vCPUs (AMD EPYC).", "ωB97M-V single point of a molecule in the DFT code, with a search for lower electronic states, 2 runs (2 to 5 atoms): 35 to 54 s each on 8 vCPUs (AMD EPYC).", "rev-vdW-DF2 single points on 7 structures in the DFT code, with a search for lower electronic states (174 atoms): 494 s on 16 vCPUs (AMD EPYC).", "optB88-vdW single points on 7 structures in the DFT code, with a search for lower electronic states (174 atoms): 359 s on 16 vCPUs (AMD EPYC).", "HSE06-D3(BJ) single points on 7 structures in the DFT code, with a search for lower electronic states (174 atoms): 1,787 s on 16 vCPUs (AMD EPYC).", "ωB97M-V single points on 7 structures in the DFT code, with a search for lower electronic states (174 atoms): 6,695 s on 16 vCPUs (AMD EPYC).", "r²SCAN+rVV10 force constants by finite differences in the DFT code, 6 runs (152 to 174 atoms): 223 to 1,579 s each on 16 vCPUs (AMD EPYC, Intel Xeon).", "r²SCAN+rVV10 force constants by finite differences in the DFT code (5 atoms): 127 s on 8 vCPUs (AMD EPYC).", "r²SCAN+rVV10 held relaxation, with the learned potential PET-MAD choosing the steps (157 atoms): 130 s on 16 vCPUs (Intel Xeon).", "rev-vdW-DF2 single points on 8 structures in the DFT code, with a search for lower electronic states (157 atoms): 570 s on 16 vCPUs (AMD EPYC).", "optB88-vdW single points on 8 structures in the DFT code, with a search for lower electronic states (157 atoms): 439 s on 16 vCPUs (AMD EPYC).", "HSE06-D3(BJ) single points on 8 structures in the DFT code, with a search for lower electronic states (157 atoms): 2,074 s on 16 vCPUs (AMD EPYC).", "ωB97M-V single points on 8 structures in the DFT code, with a search for lower electronic states (157 atoms): 16,877 s on 16 vCPUs (Intel Xeon)."]}